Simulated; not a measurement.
{"formula": "Cs2Hg3I8", "space_group": "Cm", "property": "the gap and the moments in a hybrid functional", "method": {"name": "a hybrid functional, starting from the crystal as relaxed in r²SCAN+rVV10", "program": "dft", "settings": {"hybrid": "r2SCANh"}, "run_in": "r²SCANh", "as_run": ["The DFT code calculated the crystal as relaxed in r²SCAN+rVV10, with no atom moved, in r²SCANh, which has 10% exact exchange at every range, with the rest of exchange and correlation from r²SCAN."], "in_general": "Bands and any moments are made self-consistent in the hybrid from the ground state's magnetic order, with atoms held and without spin–orbit coupling. The less a crystal screens, the more exact exchange it needs. In our tests against 125 nonmagnetic solids' measured gaps, HSE06 was mostly nearer where PBE0 gave under 5 eV, which averaged 0.5 too wide. PBE0 was nearer above. Beyond 6.5 eV both fell short. The DFT code gives the levels and the moments, and our own scripts find the band edges among them.", "caveats": ["Spin–orbit coupling, which is left out, may narrow this gap. In our tests on 207 iodides, pooled over methods from PBE and r²SCAN to hybrids and G₀W₀, it took 0.2 eV off the gap in the median, and up to 0.5."]}, "notes": ["The DFT code calculated the crystal as relaxed in r²SCAN+rVV10, with no atom moved, in r²SCANh, which has 10% exact exchange at every range, with the rest of exchange and correlation from r²SCAN."], "values": {"band_gap_by_r²SCANh_in_eV": 2.62}, "structure": {"cell": {"a": 7.37, "b": 21.858, "c": 7.665, "beta": 110.16}, "sites": [["Cs", "4b", 0, 0.1309, 0], ["Hg", "2a", 0.2257, 0, 0.5516], ["Hg", "4b", 0.3784, 0.1942, 0.6405], ["I", "2a", 0.3204, 0, 0.9272], ["I", "2a", 0.8759, 0, 0.2753], ["I", "4b", 0.0101, 0.3067, 1.0202], ["I", "4b", 0.4606, 0.3086, 0.4961], ["I", "4b", 0.4777, 0.0943, 0.4646]], "relaxed_in": "r²SCAN+rVV10", "starting_structure": "a calculated one from the Materials Project"}, "notes_on_the_results": {"notes": ["Band gap (r²SCANh): 2.62 eV, direct, at Γ. Spin–orbit coupling, which is left out, may narrow this gap. In our tests on 207 iodides, pooled over methods from PBE and r²SCAN to hybrids and G₀W₀, it took 0.2 eV off the gap in the median, and up to 0.5. r²SCAN+rVV10's own gap is 2.03 eV, and direct."]}, "run_times": {"this_calculation": ["r²SCANh single point with band energies (13 atoms, 20 k-points, bands at 4 k-points): 3.8 min on 32 vCPUs (Intel Xeon)."]}}